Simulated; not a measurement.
{"formula": "Mg7Rh", "space_group": "R-3m", "property": "plasma frequency and Fermi velocity", "method": {"name": "r²SCAN", "program": "The DFT code and BoltzTraP2 26.3.1", "known_error": "In our tests on 28 metals, its plasma frequencies missed the measured ones by 13% in the median and were mostly too high, most of all in the magnets Fe and FeSn, at 1.7 and 2.6 times the measured."}, "notes": ["BoltzTraP2 interpolated the bands from 396 irreducible k-points. The sums over the Fermi surface are at 300 K, without spin–orbit coupling. The plasma frequency is Drude's, unscreened. All electrons are taken to have one mean free path λ, which isn't calculated. Correlations that make electrons heavier are left out."], "values": {"plasma_frequency_eV": 5.97, "rms_fermi_velocity_1e5_m_per_s": 8.6, "resistivity_times_mean_free_path_1e-16_ohm_m2": 12.1, "lowest_plasma_frequency_eV": 5.61, "highest_plasma_frequency_eV": 6.15, "resistivity_times_mean_free_path_along_best_axis_1e-16_ohm_m2": 11.6, "resistivity_times_mean_free_path_along_worst_axis_1e-16_ohm_m2": 13.4}, "structure": {"cell": {"a": 4.787, "c": 23.647}, "sites": [["Mg", "3a", 0, 0, 0], ["Mg", "6c", 0, 0, 0.1315], ["Mg", "6c", 0, 0, 0.2494], ["Mg", "6c", 0, 0, 0.3844], ["Rh", "3b", 0, 0, 0.5]], "relaxed_in": "r²SCAN", "starting_structure": "a calculated one from the Alexandria database"}, "ground_state": {"method": "r²SCAN", "program": "dft", "energy_above_hull_meV_per_atom": 90, "magnetic_order": "none"}, "notes_on_the_results": {"notes": ["The plasma frequency is 6.15 eV in the ab plane and 5.61 along c, with a root mean square of 5.97. On their own k-mesh, these sums have 0.36 states per eV and atom at the Fermi level.", "The resistivity times λ is 11.6 × 10⁻¹⁶ Ω m² in the ab plane and 13.4 along c, with a harmonic mean of 12.1."]}, "run_times": {"this_property": ["r²SCAN single point with band energies, 2 runs (8 atoms, 256 k-points): 11 s (bands at 58 k-points) and 13 s (bands at 144 k-points) on 4 vCPUs (Intel Xeon).", "r²SCAN single point with band energies, 3 runs (8 atoms, 256 k-points): from 4 s (bands at 320 k-points) to 8 s (bands at 396 k-points) on 16 vCPUs, summing to 17 s.", "BoltzTraP2, band interpolation and Boltzmann transport, 3 runs (8 atoms, 6 bands): from 11 s (58 irreducible k-points) to 12 s (396 irreducible k-points) on 4 vCPUs (Intel Xeon), summing to 34 s.", "Together these used 8.4 vCPU-minutes."]}}